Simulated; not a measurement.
{"material": "amorphous SiO₂/largely crystalline HfO₂ with an oxide layer of 75% V and 25% Dy", "family": "dipole layers between amorphous silica and largely crystalline hafnia", "design": {"dopant": "V", "codopant": "Dy", "share": 25}, "added_cations_1e14_per_cm2": {"Dy": 1.81, "V": 5.44}, "method": "Learned potentials made this structure. NEP89 quenched the two films, and PET-MAD relaxed them, and then, with every mass set to 25 u, melted the middle of the stack at 5000 K, held it at 3200 K for 4.5 ps, cooled it to 1400 K in 9 ps and then to 100 K, and relaxed it. r²SCAN in our DFT code at 500 eV (PAW, Γ point, dipole correction) then relaxed it for up to 12 steps, towards 0.12 eV/Å. Atoms tagged 0 stayed where the potentials put them, and those tagged 2 moved as one body. The undoped stacks' and crystalline oxides' values were calculated beforehand in our DFT code, with the same PAW files. A threshold shift is the vacuum step of a blank, which is the same stack with a layer of HfO₂, less this stack's. The learned potential is poor for open 4f shells, so it melted Y in place of Dy, and only the DFT relaxation tells the two apart. There Dy is trivalent, with its 4f electrons held in the core, so their levels are left out of the gap.", "check_against_measurements": "This method missed its check: for six elements, differences between mean shifts were 0.32 V off, where 0.25 was allowed and predicting no change gives 0.44. That supports a large change's direction, and not its size. The other quantities are unchecked. Measured with Dy alone, in other stacks: about −0.25 V from a 1 nm cap, of which an unknown share reached the interface (Van Elshocht et al., Journal of Vacuum Science and Technology B 27, 209, 2009). No measured shift was compared for V.", "limits": "There is no silicon channel, gate metal or fixed charge, and the layer was put at the interface by hand. The potentials have no explicit long-range electrostatics. PET-MAD's energies favour large dipoles more than r²SCAN's do, so it probably exaggerates differences between layers. The slab's free faces can set its gap. The melt's height is fixed by an assumed volume for each oxide, which the added thickness mostly repeats.", "note": "This is one small glass. Its step scatters from glass to glass by 0.6 to 1.2 V, depending on the layer, so only the mean of many is a prediction. A state's shares are as our DFT code divides it among the atoms, and another division would give other shares.", "caution": "Some of these results are doubtful; see the notes after them.", "zero_of_the_shifts": "The blank only adds HfO₂ to HfO₂, which should shift nothing, yet its vacuum step lies 0.26 ± 0.05 V from that of the stack with no layer, for an unknown cause. So the zero of these shifts is unsure by about that much, and those from the blank were mostly more negative than the measured ones. This layer's mean shift is negative from the blank and positive from the stack with no layer, so the calculation doesn't show which way it moves a threshold.", "threshold_shift_of_all_cells_V": {"mean": -0.246, "standard_error": 0.07, "cells": 124, "mean_from_the_stack_with_no_layer": 0.017}, "r2SCAN": {"vacuum_step_hafnia_less_silica_eV": -0.781, "slab_gap_eV": 1.949, "highest_filled_state_shares": {"O": 0.95, "Si": 0.0, "Hf": 0.05, "V": 0.0, "Dy": 0.0}, "lowest_empty_state_shares": {"O": 0.28, "Si": 0.01, "Hf": 0.0, "V": 0.7, "Dy": 0.0}, "threshold_shift_V": -0.364, "largest_force_left_eV_per_angstrom": 0.101, "dopants": {"Dy": {"effective_coordination_number": 5.87, "oxygen_bond_angstrom": 2.284, "share_of_its_oxygens_on_Si": 0.17, "share_of_its_oxygens_on_Hf": 0.5}, "V": {"effective_coordination_number": 3.67, "oxygen_bond_angstrom": 1.708, "share_of_its_oxygens_on_Si": 0.15, "share_of_its_oxygens_on_Hf": 0.45}}, "Si_O_Si_bridges": 46, "oxygens_on_one_Si": 4, "O_O_bonds": 0}, "structure_from_the_learned_potentials": {"cell_angstrom": [10.5, 10.5, 30.0], "elements": "O O O O O O O O O Si O O Si Si O Si Si Si O O O O O O O Si O O O O O Si O O O O O O O O O O Si Si Si O Si O O O Si O O O Si Si O O Si Si Si O Si O Si Si O O Si O Si Si O Hf O O Hf Hf Hf O O Hf Hf O O O O Hf O O O O Hf Hf Hf Hf Hf O O O O Hf Hf O O O Hf O Hf O O O Hf Hf O O Hf O O Hf O Hf O O O Hf Hf O O O O O O Hf O O O O O O O O O O O O O V V O V O O O O O O Dy V O V O O O O O V Dy O O", "tags": "01101110110101000101001000100111001000011100110111111101000100000100111121112212122111121122111111222112222212221121222222121221111122122212111111111111111111111111111111", "positions_angstrom": [[2.528, 2.356, 7.892], [2.741, 8.024, 11.091], [9.764, 0.059, 10.837], [9.384, 2.866, 5.619], [2.788, 2.564, 12.382], [0.452, 4.058, 12.069], [5.588, 9.337, 14.866], [5.701, 1.542, 8.277], [4.245, 1.949, 10.386], [1.639, 7.42, 10.068], [9.777, 0.232, 5.889], [1.351, 5.927, 10.585], [1.121, 2.605, 8.666], [0.513, 0.005, 11.869], [4.651, 5.591, 5.35], [5.046, 5.304, 8.504], [5.757, 1.38, 6.665], [9.57, 9.276, 9.873], [10.267, 6.33, 7.705], [7.739, 2.357, 13.118], [6.161, 8.542, 8.007], [0.676, 4.146, 8.51], [3.909, 10.427, 12.03], [8.3, 8.687, 6.338], [2.06, 7.514, 8.49], [2.782, 2.344, 6.274], [1.775, 10.372, 10.807], [6.246, 7.569, 5.564], [6.214, 5.723, 7.472], [8.222, 8.592, 10.379], [0.239, 8.214, 10.15], [10.478, 5.384, 11.25], [2.756, 3.814, 5.586], [6.211, 10.37, 6.19], [6.831, 2.025, 10.618], [10.495, 1.789, 7.825], [9.468, 9.701, 8.344], [2.093, 6.323, 6.18], [4.251, 1.66, 6.051], [4.091, 9.409, 9.478], [1.224, 2.354, 10.237], [5.865, 8.362, 10.896], [6.706, 8.83, 6.51], [8.045, 3.649, 6.206], [3.189, 9.566, 10.847], [5.351, 1.825, 12.787], [3.29, 5.213, 6.168], [7.71, 7.839, 12.863], [0.511, 1.5, 12.603], [4.774, 6.687, 9.324], [3.998, 1.571, 11.946], [5.536, 4.025, 9.375], [7.138, 10.353, 12.165], [9.839, 6.419, 12.289], [1.117, 7.121, 7.219], [6.807, 1.438, 12.14], [1.428, 1.684, 5.625], [7.371, 4.934, 5.378], [9.78, 4.975, 8.471], [1.269, 2.701, 11.81], [6.162, 5.963, 5.867], [6.855, 2.518, 6.229], [9.676, 9.382, 6.773], [8.59, 4.231, 7.646], [10.389, 1.69, 6.193], [5.269, 8.248, 9.365], [3.717, 4.89, 7.698], [0.492, 8.458, 6.528], [7.234, 8.804, 11.636], [9.389, 5.159, 10.041], [5.59, 2.417, 9.621], [8.659, 6.614, 13.371], [3.519, 9.061, 24.65], [3.48, 4.188, 19.324], [1.87, 0.233, 19.005], [5.146, 5.59, 19.146], [1.77, 2.66, 24.22], [1.771, 7.909, 24.218], [0.13, 4.187, 19.144], [7.022, 6.62, 24.587], [3.563, 0.274, 20.988], [3.519, 5.245, 23.12], [5.27, 7.908, 24.219], [3.5, 2.77, 20.799], [1.001, 9.324, 16.497], [5.214, 3.083, 19.02], [6.923, 5.51, 21.017], [0.024, 10.495, 23.119], [0.107, 5.443, 20.969], [6.633, 4.808, 17.221], [0.018, 3.81, 24.644], [5.269, 9.375, 22.831], [1.734, 1.606, 20.484], [5.3, 1.681, 20.51], [5.198, 6.958, 20.552], [2.39, 7.902, 16.636], [6.816, 4.368, 19.303], [6.989, 8.73, 17.219], [0.021, 6.621, 24.586], [3.522, 1.37, 24.593], [1.771, 4.124, 22.828], [6.848, 9.541, 19.158], [3.554, 9.565, 19.338], [8.772, 9.379, 22.826], [1.772, 1.398, 22.638], [8.774, 6.65, 22.632], [8.77, 2.658, 24.213], [0.021, 9.062, 24.644], [8.873, 1.384, 20.438], [7.017, 3.809, 24.64], [5.267, 1.396, 22.632], [7.021, 1.369, 24.583], [8.853, 6.671, 20.562], [1.76, 6.872, 20.455], [5.27, 6.647, 22.635], [8.677, 10.435, 18.964], [5.268, 2.659, 24.214], [8.77, 4.127, 22.825], [8.776, 1.399, 22.631], [0.02, 5.244, 23.118], [1.773, 6.646, 22.635], [7.02, 10.493, 23.118], [0.046, 0.245, 20.966], [3.52, 3.812, 24.646], [2.151, 8.094, 18.641], [7.019, 5.244, 23.118], [3.52, 10.494, 23.124], [1.78, 5.494, 18.976], [3.824, 9.515, 16.936], [1.395, 6.349, 15.908], [3.46, 5.51, 20.977], [5.252, 0.338, 19.006], [1.773, 9.373, 22.826], [8.772, 7.911, 24.215], [6.993, 0.223, 20.966], [3.52, 6.619, 24.59], [0.021, 1.37, 24.59], [5.268, 4.126, 22.824], [7.29, 7.943, 20.322], [7.021, 9.06, 24.643], [8.722, 5.175, 19.206], [1.824, 3.001, 18.932], [7.256, 2.708, 20.4], [9.928, 7.342, 17.523], [10.434, 7.894, 20.236], [0.446, 9.58, 13.15], [9.327, 6.671, 14.839], [9.612, 2.428, 16.503], [7.367, 3.744, 14.16], [10.133, 4.694, 17.038], [5.293, 5.139, 16.295], [5.795, 4.14, 14.788], [9.219, 0.89, 16.019], [9.441, 2.512, 18.261], [4.036, 4.369, 16.976], [2.938, 8.594, 14.712], [7.834, 5.166, 13.307], [0.127, 9.416, 18.61], [3.903, 9.86, 15.228], [6.776, 6.865, 15.284], [5.982, 8.044, 16.042], [8.382, 3.465, 15.44], [3.055, 0.74, 14.841], [4.565, 6.9, 16.477], [0.661, 2.413, 15.941], [10.421, 2.755, 20.607], [10.228, 6.24, 16.331], [0.761, 0.302, 14.932], [5.16, 8.323, 19.077], [3.412, 8.077, 20.821]]}, "structure_after_r2SCAN": {"cell_angstrom": [10.5, 10.5, 30.0], "elements": "O O O O O O O O O Si O O Si Si O Si Si Si O O O O O O O Si O O O O O Si O O O O O O O O O O Si Si Si O Si O O O Si O O O Si Si O O Si Si Si O Si O Si Si O O Si O Si Si O Hf O O Hf Hf Hf O O Hf Hf O O O O Hf O O O O Hf Hf Hf Hf Hf O O O O Hf Hf O O O Hf O Hf O O O Hf Hf O O Hf O O Hf O Hf O O O Hf Hf O O O O O O Hf O O O O O O O O O O O O O V V O V O O O O O O Dy V O V O O O O O V Dy O O", "tags": "01101110110101000101001000100111001000011100110111111101000100000100111121112212122111121122111111222112222212221121222222121221111122122212111111111111111111111111111111", "positions_angstrom": [[2.528, 2.356, 7.892], [2.723, 8.042, 11.072], [9.735, 0.026, 10.824], [9.384, 2.866, 5.619], [2.793, 2.583, 12.366], [0.443, 4.054, 12.071], [5.602, 9.338, 14.698], [5.701, 1.542, 8.277], [4.239, 1.961, 10.37], [1.63, 7.41, 10.063], [9.777, 0.232, 5.889], [1.369, 5.912, 10.573], [1.121, 2.605, 8.666], [0.525, -0.006, 11.798], [4.651, 5.591, 5.35], [5.046, 5.304, 8.504], [5.757, 1.38, 6.665], [9.552, 9.244, 9.861], [10.267, 6.33, 7.705], [7.77, 2.339, 13.028], [6.161, 8.542, 8.007], [0.676, 4.146, 8.51], [3.845, 10.441, 11.991], [8.3, 8.687, 6.338], [2.06, 7.514, 8.49], [2.782, 2.344, 6.274], [1.746, 10.374, 10.682], [6.246, 7.569, 5.564], [6.214, 5.723, 7.472], [8.189, 8.565, 10.324], [0.214, 8.172, 10.124], [10.494, 5.381, 11.243], [2.756, 3.814, 5.586], [6.211, 10.37, 6.19], [6.83, 2.018, 10.579], [10.495, 1.789, 7.825], [9.468, 9.701, 8.344], [2.093, 6.323, 6.18], [4.251, 1.66, 6.051], [4.083, 9.414, 9.442], [1.233, 2.362, 10.231], [5.838, 8.367, 10.878], [6.706, 8.83, 6.51], [8.045, 3.649, 6.206], [3.159, 9.58, 10.791], [5.357, 1.795, 12.748], [3.29, 5.213, 6.168], [7.724, 7.846, 12.803], [0.528, 1.476, 12.554], [4.761, 6.687, 9.314], [3.987, 1.578, 11.925], [5.536, 4.032, 9.374], [7.137, 10.341, 12.114], [9.895, 6.453, 12.264], [1.117, 7.121, 7.219], [6.808, 1.419, 12.09], [1.428, 1.684, 5.625], [7.371, 4.934, 5.378], [9.78, 4.975, 8.471], [1.27, 2.704, 11.802], [6.162, 5.963, 5.867], [6.855, 2.518, 6.229], [9.676, 9.382, 6.773], [8.59, 4.231, 7.646], [10.389, 1.69, 6.193], [5.254, 8.248, 9.349], [3.717, 4.89, 7.698], [0.492, 8.458, 6.528], [7.22, 8.798, 11.59], [9.396, 5.156, 10.042], [5.584, 2.424, 9.609], [8.656, 6.609, 13.288], [3.576, 8.944, 24.447], [3.539, 4.09, 19.111], [1.948, 0.153, 18.827], [5.202, 5.506, 18.934], [1.827, 2.543, 24.016], [1.828, 7.792, 24.014], [0.195, 4.104, 18.942], [7.079, 6.503, 24.383], [3.64, 0.177, 20.797], [3.576, 5.128, 22.916], [5.328, 7.791, 24.015], [3.564, 2.668, 20.582], [1.025, 9.304, 16.393], [5.277, 2.992, 18.808], [6.979, 5.404, 20.803], [0.081, 10.378, 22.916], [0.166, 5.325, 20.76], [6.662, 4.795, 17.018], [0.075, 3.693, 24.44], [5.326, 9.258, 22.627], [1.791, 1.52, 20.286], [5.362, 1.586, 20.302], [5.263, 6.852, 20.353], [2.405, 7.886, 16.464], [6.874, 4.281, 19.084], [7.037, 8.648, 17.003], [0.078, 6.504, 24.383], [3.579, 1.253, 24.389], [1.828, 4.007, 22.625], [6.914, 9.451, 18.953], [3.621, 9.471, 19.162], [8.83, 9.262, 22.623], [1.83, 1.281, 22.435], [8.831, 6.533, 22.429], [8.827, 2.541, 24.009], [0.078, 8.945, 24.44], [8.915, 1.281, 20.257], [7.075, 3.692, 24.436], [5.324, 1.279, 22.429], [7.079, 1.252, 24.38], [8.922, 6.563, 20.361], [1.833, 6.767, 20.268], [5.327, 6.53, 22.431], [8.724, 10.375, 18.748], [5.326, 2.542, 24.01], [8.827, 4.01, 22.622], [8.833, 1.282, 22.427], [0.077, 5.127, 22.914], [1.83, 6.529, 22.431], [7.078, 10.376, 22.914], [0.097, 0.125, 20.739], [3.578, 3.694, 24.442], [2.206, 8.014, 18.466], [7.077, 5.127, 22.914], [3.578, 10.376, 22.92], [1.842, 5.406, 18.77], [3.87, 9.491, 16.787], [1.386, 6.375, 15.7], [3.527, 5.402, 20.77], [5.319, 0.251, 18.8], [1.83, 9.256, 22.623], [8.829, 7.794, 24.011], [7.046, 0.112, 20.761], [3.577, 6.502, 24.386], [0.078, 1.252, 24.386], [5.325, 4.008, 22.62], [7.384, 7.839, 20.085], [7.078, 8.943, 24.44], [8.777, 5.08, 18.997], [1.877, 2.907, 18.734], [7.317, 2.606, 20.169], [9.967, 7.284, 17.429], [10.513, 7.788, 20.096], [0.524, 9.54, 13.052], [9.261, 6.659, 14.777], [9.687, 2.426, 16.272], [7.408, 3.76, 14.013], [10.225, 4.649, 16.862], [5.31, 5.136, 16.114], [5.837, 4.113, 14.613], [9.271, 0.904, 15.743], [9.509, 2.455, 18.007], [4.069, 4.331, 16.782], [2.944, 8.637, 14.556], [7.85, 5.166, 13.112], [0.186, 9.348, 18.524], [3.931, 9.881, 15.09], [6.691, 6.791, 15.065], [5.975, 8.014, 15.849], [8.436, 3.532, 15.288], [3.115, 0.783, 14.728], [4.557, 6.884, 16.308], [0.75, 2.402, 15.736], [10.461, 2.64, 20.383], [10.248, 6.212, 16.203], [0.815, 0.276, 14.828], [5.231, 8.237, 18.9], [3.477, 7.971, 20.634]]}, "notes_on_the_results": {"known_limit": "Where our DFT code holds a lanthanide's 4f shell in the core, it uses pslibrary's PAW files with an added f projector. That projector was set by agreement with VASP, so a repeat in VASP isn't wholly independent. "}, "run_times": ["melt and quench of 2 cells with the learned potential PET-MAD, 64 runs (170 atoms): 2,067 to 5,485 s each on 4 vCPUs (AMD EPYC, Intel Xeon).", "r²SCAN relaxation in our DFT code, 127 runs (170 atoms): 118 to 1,572 s each on 16 vCPUs (AMD EPYC, Intel Xeon).", "HSE06 single point in our DFT code, 4 runs (170 atoms): 917 to 1,765 s each on 16 vCPUs (AMD EPYC, Intel Xeon)."]}